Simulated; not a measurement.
{"formula": "Rb3Cr2Cl7", "space_group": "I4/mmm", "property": "band gap", "method": {"name": "HSE06, without phonons or spin–orbit coupling", "program": "dft", "known_error": "In our tests HSE06 and r²SCAN disagreed on which magnets are half-metals, as on Co₂MnSi and Co₂FeSi, and we have no test of one spin's gap against measurement."}, "notes": ["HSE06 exaggerates a metal's splitting of the spins, and can make a half-metal of one that really has no such gap, or no moments.", "The calculation keeps the crystal's symmetry, so it could miss a gap that needs orbitals or charges to order, or atoms to pair.", "The remaining notes are on the crystal's structure and ground state.", "r²SCAN+U+rVV10 can choose the wrong magnetic order, or give one to a crystal that really has none."], "caution": "Some of these results are doubtful; see the notes after them.", "values": {"band_gap_eV": 0.0, "gap_of_one_spin_eV": 6.26, "sizes_of_the_largest_moments_within_atomic_spheres_μB": {"Cr": 3.56}}, "structure": {"cell": {"a": 4.94, "c": 25.901}, "sites": [["Rb", "2a", 0, 0, 0], ["Rb", "4e", 0, 0, 0.1823], ["Cr", "4e", 0, 0, 0.4036], ["Cl", "2b", 0, 0, 0.5], ["Cl", "4e", 0, 0, 0.3074], ["Cl", "8g", 0, 0.5, 0.0942]], "relaxed_in": "r²SCAN+U+rVV10 (U = 1 eV on Cr)", "starting_structure": "a calculated one from the Alexandria database"}, "ground_state": {"method": "r²SCAN+U+rVV10", "program": "dft", "energy_above_hull_meV_per_atom": 9, "band_gap_eV": 0.0, "magnetic_order": "ferromagnetic", "kind_of_order_is_decided_in_this_method": false}, "notes_on_the_results": {"notes": ["Those differ slightly, which adds to the error of any difference between the runs, and can by itself fail a check.", "It is a half-metal in HSE06: the minority spin has a gap of 6.26 eV, with the Fermi level about 3.5 eV above the gap's lower edge.", "In r²SCAN+U+rVV10 it is a half-metal too.", "The remaining notes are on the crystal's structure and ground state.", "The magnetic order is undecided, since the lowest states are too close to rank with confidence.", "The Cr ions lie on a symmetry axis and, by a rough count from the net moment, may have their d level partly filled, and no run started from a Jahn–Teller distortion that alternates from ion to ion. So r²SCAN+U+rVV10 could have missed a gap that needs such a distortion, or an order of the orbitals or charges.", "The crystal comes out as a metal with its U, which suits insulators: a U favours moments, and an order of charges or orbitals that would open a gap can be missed."]}, "run_times": {"this_property": ["HSE06 single point with band energies (12 atoms, 64 k-points, bands at 3 k-points, spin-polarised): 69 s on 16 vCPUs (AMD EPYC).", "HSE06 single point with band energies (12 atoms, 64 k-points, bands at 3 k-points, spin-polarised): 51 s on 32 vCPUs (Intel Xeon).", "PBEsol+U single point (12 atoms, 9 k-points, spin-polarised): 7 s on 4 vCPUs (Intel Xeon).", "PBEsol+U search for the lowest filling of the orbitals (12 atoms, 9 k-points, spin-polarised, light settings): 56 s on 4 vCPUs (Intel Xeon).", "PBEsol+U single point (12 atoms, 9 k-points, spin-polarised): 5 s on 4 vCPUs (AMD EPYC).", "Together these used 50 vCPU-minutes."]}}